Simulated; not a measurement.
{"formula": "RbCdPuTe3", "space_group": "Cmcm", "property": "Bader charges", "method": {"name": "r²SCAN+rVV10, with Bader's analysis of the density", "program": "our DFT code", "known_error": "In our tests on over 100 crystals, our DFT code's and VASP's mean charges of an element differed by 0.01 e in the median, and by about 0.3 e at most, in perchlorates, where our DFT code's match a calculation with all the electrons."}, "notes": ["A Bader charge is not an oxidation state: in a salt it's usually smaller, and in an alloy it also counts how the atoms share the space.", "Our own script averages the atoms' charges, and gives any maximum of the density on a bond between two like atoms of a non-metal or metalloid to those atoms.", "The values leave out spin–orbit coupling.", "The remaining notes are on the crystal's structure and ground state.", "A partly filled 5f shell has several states in r²SCAN, and a calculation can end in one that is up to 0.1 eV per atom above the lowest, with another gap and another ranking of the magnetic orders.", "r²SCAN+rVV10 can choose the wrong magnetic order, or give one to a crystal that really has none."], "caution": "The crystal's structure or ground state is in some doubt; see the notes after the results.", "values": {"mean_charges_e": {"Rb": 0.81, "Cd": 0.46, "Pu": 1.6, "Te": -0.95}, "mean_basin_volumes_Å3": {"Rb": 29.6, "Cd": 22.4, "Pu": 23.2, "Te": 47.0}}, "structure": {"cell": {"a": 4.555, "b": 15.963, "c": 11.9}, "sites": [["Rb", "4c", 0, 0.249, 0.25], ["Cd", "4c", 0, 0.5383, 0.25], ["Pu", "4a", 0, 0, 0], ["Te", "4c", 0, 0.928, 0.25], ["Te", "8f", 0, 0.3681, 0.5517]], "relaxed_in": "r²SCAN+rVV10", "starting_structure": "a calculated one from the Alexandria database"}, "ground_state": {"method": "r²SCAN+rVV10", "program": "our DFT code", "energy_above_hull_meV_per_atom": 0, "magnetic_order": "ferromagnetic", "kind_of_order_is_decided_in_this_method": false}, "notes_on_the_results": {"notes": ["The remaining notes are on the crystal's structure and ground state.", "The ground state's moments on plutonium are the spins alone, without the orbital moments that spin–orbit coupling brings. The real moments on plutonium, and their order, may be quite different, or they may vanish.", "The magnetic order is undecided, since the lowest states are too close to rank with confidence.", "The gap depends on the order: in r²SCAN+rVV10 and on the same k-points, another state, with opposed spins and no net moment, has a gap that is 0.08 eV wider.", "In r²SCAN+rVV10, a gap as narrow as this crystal's is often half the real one, or less."]}, "run_times": {"this_property": ["Our DFT code, r²SCAN+rVV10 single point with Bader charges (12 atoms, 96 k-points, spin-polarised): 36 s on 16 vCPUs (AMD EPYC)."]}}